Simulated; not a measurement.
{"formula": "Ba4IrI2Br", "space_group": "P2/m", "property": "plasma frequency and Fermi velocity", "method": {"name": "r²SCAN+rVV10", "program": "The DFT code and BoltzTraP2 26.3.1", "known_error": "In our tests on 28 metals, its plasma frequencies missed the measured ones by 13% in the median and were mostly too high, most of all in the magnets Fe and FeSn, at 1.7 and 2.6 times the measured."}, "notes": ["BoltzTraP2 interpolated the bands from 490 irreducible k-points. The sums over the Fermi surface are at 300 K, without spin–orbit coupling. The plasma frequency is Drude's, unscreened. All electrons are taken to have one mean free path λ, which isn't calculated. Correlations that make electrons heavier are left out."], "structure": {"cell": {"a": 8.31, "b": 4.542, "c": 8.669, "beta": 105.24}, "sites": [["Ba", "2m", 0.2224, 0, 0.7919], ["Ba", "2n", 0.2143, 0.5, 0.2032], ["Ir", "1a", 0, 0, 0], ["I", "1f", 0, 0.5, 0.5], ["I", "1g", 0.5, 0, 0.5], ["Br", "1e", 0.5, 0.5, 0]], "relaxed_in": "r²SCAN+rVV10", "starting_structure": "a calculated one from the Alexandria database"}, "values": {"plasma_frequency_eV": 2.23, "rms_fermi_velocity_1e5_m_per_s": 3.71, "resistivity_times_mean_free_path_1e-16_ohm_m2": 38.4, "lowest_plasma_frequency_eV": 0.89, "highest_plasma_frequency_eV": 3.46, "resistivity_times_mean_free_path_along_best_axis_1e-16_ohm_m2": 16.5, "resistivity_times_mean_free_path_along_worst_axis_1e-16_ohm_m2": 195}, "ground_state": {"method": "r²SCAN+rVV10", "program": "dft", "energy_above_hull_meV_per_atom": 18, "magnetic_order": "none"}, "notes_on_the_results": {"notes": ["The plasma frequency is 3.46 eV along b, 1.50 at 17° from the normal to the ab plane and 0.89 at 17° from a, with a root mean square of 2.23. On their own k-mesh, these sums have 0.55 states per eV and atom at the Fermi level.", "The resistivity times λ is 16.5 × 10⁻¹⁶ Ω m² along b, 80.4 at 13° from the normal to the ab plane and 195 at 13° from a, with a harmonic mean of 38.4."]}, "run_times": {"this_property": ["r²SCAN+rVV10 single point with band energies, 5 runs (8 atoms, 144 k-points): from 19 s (bands at 75 k-points) to 27 s (bands at 320 k-points) on 16 vCPUs (Intel Xeon), summing to 2.0 min.", "BoltzTraP2, band interpolation and Boltzmann transport, 3 runs (8 atoms): from 2 s (3 bands, 75 irreducible k-points) to 2 s (4 bands, 490 irreducible k-points) on 4 vCPUs (AMD EPYC), summing to 6 s.", "Together these used 32 vCPU-minutes."]}}